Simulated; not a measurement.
{"film": "amorphous In–Ga–Zn oxide (In:Ga:Zn = 5:1:6)", "defect": "one H in an oxygen vacancy", "series": "Single H atoms in oxygen vacancies in amorphous In–Ga–Zn oxide (In:Ga:Zn = 5:1:6), from site to site", "method": "Plane-wave PAW DFT in our DFT code, at the one k-point (¼, ¼, ¼) and at the film's own fixed lattice. r²SCAN found the structures, with the middle of a smooth cutoff at 330 eV in the searches and then at 540 eV. HSE06, DD-PBE0 and HISS are single points at those structures, at 510 eV. DD-PBE0 has 1/ε∞ = 0.256 of exact exchange, by the film's calculated ε∞, and HISS is a double range-separated hybrid. An even number of electrons was relaxed without spin, and then tested for a lower magnetic state in r²SCAN, but in the hybrids only at saddles with a narrow gap. \"HSE06, relaxed\" is no single point, but has each structure converged again in HSE06. At each charge DFT relaxed starting structures about the site, and for a full shell that stayed there a learned potential proposed more. The lowest form at the site was taken, which needn't be the lowest in the cell. Where hops were searched, it then settled, step by step, into any lower minimum that it reaches with its electrons kept, either over less than 0.2 eV or, if that minimum is no hop away, by a way no higher than its lowest hop. Values are for the settled form unless they say otherwise. Only forms with the H on metal were searched, and a hydroxyl beside trapped electrons may lie lower. Further electrons count as the defect's if a metal within 4.2 Å of the H has a good share of them, so their trap may be a new bond beside it. Some starts at −1 moved metals or an O by 1 to 3 Å to make room for one, and how fast such a form arises is unknown. The learned potential followed up only the first round of those starts, and only where that gave a new or lower form. A formation energy has the Fermi level at the conduction edge, counts O from ½O₂ and H from ½H₂ at rest, and has Kumagai and Oba's correction for a charge's images. A level (q/q′) is the Fermi level at which those charges tie. Levels are counted from the same method's conduction edge in the perfect cell, with its atoms at rest, so a negative one is in the gap and a positive one in the band. That edge is at Γ, from a 2×2×2 mesh. Electrons that spread over more than a quarter of the atoms are the band's, and give no value. Atoms' shares and charges, lengths and harmonic wavenumbers are r²SCAN's. A free energy adds the ideal gas and three modes for each atom that comes or goes, and no other change in the film's vibrations or edges. To see whether the glass itself had relaxed, each full shell's form was undone, with any missing O put back in the best of up to 25 holes. A form one hop away wasn't, and may include such a gain. It's the end of one of the lowest few hops, and others may end lower. In, Ga and Zn count as bonded to O within 2.65, 2.35 and 2.5 Å, and to H within 2.45, 2.2 and 2.25. A bond to O is broken or made if it passes that by 0.15 Å on both sides. Coordinates are in Å from the O, the vacant site, the H or the middle of two H.", "film's_making": "The film is modelled by 7 cubic, periodic and stoichiometric cells of 162 atoms, with no surface and no hydrogen of their own. A learned potential cooled each from a melt, at 10 K/ps from 1,900 to 700 K, at no pressure. 1 more of this film's cells was dropped for beginning to crystallise. r²SCAN relaxed the cells to zero pressure, though a cube keeps a shear stress of about 1 GPa, and aged them: it put a vacancy (neutral, and +2) or a proton at each O, or a hydride beside each metal atom, relaxed, undid that and relaxed again, and kept any form that was over 0.04 eV lower with no O–O or metal–metal bond. A wider search can still find lower ones. A sputtered or ALD film isn't made so, and its structure may differ.", "known_errors": "At 34 sites r²SCAN's search was repeated with twice the effort and another seed. Of their 60 forms, 49 kept their energy within 0.05 eV. Seven came out lower, by up to 0.4 eV (about 30% of r²SCAN's gap), and four higher, by up to 0.75. Forms in five compositions were relaxed again in cells eight times as large, in r²SCAN at the lower cutoff and with no new search. Some bare vacancies then gave their electrons to the band, and fell by 0.4 to 1.5 eV (30% of r²SCAN's gap or more), so the small cell can hold forms that a film wouldn't. They were all three neutral ones whose filled level lay within 0.3 eV of the conduction edge, three of 13 from there to 0.7, and seven of nine at +1 within 0.6, but none of 13 deeper forms. With electrons kept at the defect, 39 levels moved by 0.05 eV (root mean square; 4% of that gap), and 81 formation energies by 0.06, but 20 others, in which more than five atoms move over 0.5 Å, by 0.18 (15%). At the same structures, 16 r²SCAN levels differed in VASP by 0.04 eV, and 40 formation energies by 0.07 (root mean squares; 3 and 5% of the gap). From each method's conduction edge, 29 levels lay on average 0.57 eV higher in r²SCAN than in the RPA with G₀W₀'s edge, and 0.40 higher in HSE06 (19 and 14% of G₀W₀'s gap). DD-PBE0's and HISS's differed from the RPA's by 2 and 5% of it (root mean squares), though their gaps are 17% wider. Those tests were made before starts that rearrange the film were added at −1. With about twice the starts, that form's energy then stayed within 0.05 eV at 11 of 16 sites, fell at two, by up to 0.7 eV (about half of r²SCAN's gap), and rose at three, by up to 0.5. In cells eight times as large, 20 forms with two electrons trapped beside one H were relaxed again too. Five of the nine whose filled level lay over r²SCAN's conduction edge or within 0.3 eV of it gave them to the band, but none of 11 deeper ones. With their electrons kept, their levels moved by 0.05 eV (root mean square; 3% of r²SCAN's gap). ", "lab_check": "We found no measured thermodynamic level or formation energy of this defect in an amorphous film, so those and their trends with composition are unchecked. In crystalline ZnO, r²SCAN makes H on an O site a shallow donor, as is observed. Five of hydrogen's harmonic wavenumbers in crystalline ZnO and In₂O₃ were 5.3% from measured ones in r²SCAN (root mean square, with the stretches' anharmonicity taken out), which just misses our bar of 5%. This defect's two were 8% low and 5% high. HSE06's gap of amorphous InGaZnO₄ is 21% under measured ones, and DD-PBE0's and HISS's are 8 to 9% over.", "cell": {"atoms": "In30 Ga6 Zn36 O90", "side_Å": 12.73, "film's_density_g/cm³": 6.14}, "site": "cell 7, site 100 (In3Zn), an O that was chosen at random, apart from its cell's others", "that_O_in_the_perfect_film": {"its_metals_(and_how_many_O_each_has)": "Zn at 2.00 Å (4 O), In at 2.23 Å (5 O), In at 2.26 Å (5 O), In at 2.34 Å (5 O)", "Bader_charge_e": -1.29, "electron's_potential_energy_over_the_mean_at_O_eV": -0.17, "atoms_within_3.5_Å_xyz": "O 0.00 0.00 0.00; Zn 1.39 -0.37 -1.39; In -0.30 -2.16 0.46; In 0.42 0.78 2.08; In -0.92 2.13 -0.31; In -1.64 -0.30 -2.17; O -1.55 1.51 1.73; O -1.95 -2.01 -0.85; O -0.74 1.72 -2.33; O 2.41 0.95 1.52; O 1.69 -2.11 1.32; O 0.30 -1.07 -2.89; O 0.91 3.11 0.05; Zn 2.60 2.03 -0.17; O 2.39 1.26 -1.91; O 3.12 -1.09 -0.73; O -3.24 0.56 -0.92"}, "cell's_gap_eV": {"r²SCAN": 1.12, "HSE06": 2.21, "DD-PBE0": 2.95, "HISS": 3.11, "HSE06, relaxed": 2.25}, "calculated_static_permittivity_in_the_correction": 13.6, "charges": [{"charge": "+1", "starting_structures": "28", "hydrogen_is": "H on metal", "hydrogen": [{"nearest_O_Å": 2.728, "its_metals": "Zn at 1.74 Å (3 O), In at 2.00 Å (4 O)", "Bader_charge_e": -0.47}], "from_the_chosen_site_Å": 0.48, "film's_change": {"furthest_move": "In by 0.50 Å", "bonds_made": "1 In–O"}, "atoms_within_3.5_Å_xyz": "H 0.00 0.00 0.00; Zn 1.10 -0.07 -1.34; In -0.49 -1.85 0.58; In 0.17 1.29 2.29; O -2.17 -1.51 -0.65; O 1.47 -1.81 1.45; In -1.95 0.10 -2.07; O 0.00 -0.72 -2.83; O 2.09 1.30 1.57; O 2.83 -0.74 -0.63; O -0.93 1.98 -2.07; O -1.70 1.93 1.62; O 2.08 1.58 -1.81; In -1.28 2.99 -0.31; Zn 2.33 2.38 -0.10", "H's_wavenumbers_cm⁻¹": [1173, 914, 721], "formation_energy_eV": {"r²SCAN": 2.88, "HSE06": 2.82, "DD-PBE0": 3.15, "HISS": 3.37, "HSE06, relaxed": 2.84}, "of_which_the_images'_correction_in_r²SCAN_eV": 0.08, "a_lower_form_one_hop_away": {"hop": "H moves among the metals", "barrier_in_r²SCAN_eV": 0.89, "formation_energy_eV": {"r²SCAN": 2.47, "HSE06": 2.42, "DD-PBE0": 2.76, "HISS": 3.02}}, "to_add_for_a_free_energy_eV": {"for its H, against 0.05 bar of H₂": {"100 °C": 0.29, "250 °C": 0.41}, "note": "Those two gases can't be in equilibrium together. In H₂, water sets a far lower potential for O, which wasn't calculated."}}, {"charge": "0", "starting_structures": "12, of which 8 gave electrons to the conduction band", "hydrogen_is": "H on metal", "hydrogen": [{"nearest_O_Å": 2.611, "its_metals": "Zn at 1.64 Å (3 O), In at 2.13 Å (3 O)", "Bader_charge_e": -0.48}], "trapped_electrons": {"of_the_highest_filled_level": "Zn with 3 O has 23% (and gains 0.30 e), In with 3 O has 18% (and gains 0.44 e)", "closest_of_those_metals": "Zn–In at 2.88 Å, against 3.10 in the perfect film"}, "from_the_chosen_site_Å": 0.44, "film's_change": {"furthest_move": "O by 3.64 Å", "move_over_0.5_Å": "5 O, 2 In and 1 Zn", "bonds_broken": "4 In–O and 3 Zn–O", "bonds_made": "4 In–O and 4 Zn–O"}, "trapped_electrons'_Kohn–Sham_level_eV": {"r²SCAN": -0.44, "HSE06": -1.05, "DD-PBE0": -1.76, "HISS": -1.69, "HSE06, relaxed": -1.01}, "formation_energy_eV": {"r²SCAN": 5.26, "HSE06": 5.14, "DD-PBE0": 5.16, "HISS": 5.47, "HSE06, relaxed": 5.12}}, {"charge": "−1", "starting_structures": "127, of which 93 gave electrons to the conduction band and 3 went to another place or bonding", "hydrogen_is": "H on metal", "hydrogen": [{"nearest_O_Å": 2.662, "its_metals": "Zn at 1.66 Å (3 O), In at 1.92 Å (4 O)", "Bader_charge_e": -0.47}], "trapped_electrons": {"of_the_highest_filled_level": "In with 3 O has 11% (and gains 0.65 e), In with 3 O has 9% (and gains 0.55 e)", "closest_of_those_metals": "In–In at 2.75 Å, against 3.05 in the perfect film"}, "from_the_chosen_site_Å": 0.73, "film's_change": {"furthest_move": "O by 3.21 Å", "move_over_0.5_Å": "5 O, 3 In and 1 Zn", "bonds_broken": "7 In–O and 3 Zn–O", "bonds_made": "4 In–O and 3 Zn–O"}, "atoms_within_3.5_Å_xyz": "H 0.00 0.00 0.00; Zn 1.11 0.02 -1.24; In -0.54 -1.72 0.66; O -2.32 -1.24 -0.43; O 1.43 -1.73 1.56; O -0.08 -0.53 -2.68; In -2.04 0.30 -1.94; In -0.03 1.47 2.44; In -1.18 2.62 0.22; O 2.86 -0.51 -0.43; O 2.02 1.75 -1.57; O -1.13 2.25 -1.81; O 2.02 1.49 1.85; Zn 2.18 2.54 0.16; Zn 2.50 -2.44 -0.08", "H's_wavenumbers_cm⁻¹": [1461, 967, 684], "trapped_electrons'_Kohn–Sham_level_eV": {"r²SCAN": -0.74, "HSE06": -1.5, "DD-PBE0": -2.21, "HISS": -2.16, "HSE06, relaxed": -1.51}, "formation_energy_eV": {"r²SCAN": 5.1, "HSE06": 4.69, "DD-PBE0": 4.38, "HISS": 4.58, "HSE06, relaxed": 4.65}, "of_which_the_images'_correction_in_r²SCAN_eV": 0.04, "to_add_for_a_free_energy_eV": {"note": "Those two gases can't be in equilibrium together. In H₂, water sets a far lower potential for O, which wasn't calculated."}}], "level_(+1/−1)_from_the_conduction_edge_eV": {"r²SCAN": 1.11, "HSE06": 0.94, "DD-PBE0": 0.61, "HISS": 0.61, "HSE06, relaxed": 0.9}, "that_level_with_the_lower_forms_one_hop_away_eV": {"r²SCAN": 1.32, "HSE06": 1.13, "DD-PBE0": 0.81, "HISS": 0.78}, "stable_charge_at_the_conduction_edge,_before_any_hop": {"r²SCAN": "+1", "HSE06": "+1", "DD-PBE0": "+1", "HISS": "+1", "HSE06, relaxed": "+1"}, "those_methods_agree_on_it": true, "formation_energy_of_this_site's_vacancy_with_no_H,_before_any_settling_elsewhere,_by_charge_eV": {"+2": {"r²SCAN": 2.68, "HSE06": 2.79, "DD-PBE0": 3.47, "HISS": 3.79, "HSE06, relaxed": 2.85}, "0": {"r²SCAN": 3.63, "HSE06": 3.27, "DD-PBE0": 3.3, "HISS": 3.57, "HSE06, relaxed": 3.25}}, "energy_of_filling_it_from_H₂,_for_each_H,_with_electrons_at_the_conduction_edge_eV": {"from charge 0 to +1": {"r²SCAN": -0.75, "HSE06": -0.45, "DD-PBE0": -0.14, "HISS": -0.21, "HSE06, relaxed": -0.42}, "from charge +2 to +1": {"r²SCAN": 0.2, "HSE06": 0.03, "DD-PBE0": -0.32, "HISS": -0.43, "HSE06, relaxed": -0.01}}, "repeats": [{"method": "Exact exchange with RPA correlation in our DFT code, on r²SCAN's orbitals, with a screening cutoff of 200 eV and at the same k-point and structures. The program warns of so coarse a mesh, but in one InGaZnO₄ cell a 2×2×2 one moved a level and two barriers by under 0.01 eV (about 1% of a barrier). The gap and the edge are G₀W₀'s, on r²SCAN, with a 2×2×2 mesh and a screening cutoff of 100 eV, and the images' correction is r²SCAN's.", "cell's_gap_eV": 2.55, "level_(+1/−1)_from_the_conduction_edge_eV": 0.65}], "notes": ["At charge 0, in r²SCAN, the highest filled level lies over the conduction edge or within 0.6 eV of it, so in a larger cell the band may take its electrons.", "At charge −1, a start in which the vacancy or its H went to another place or bonding lay 0.5 eV lower in the search.", "At charge −1, the film doesn't go back once the defect is undone, but in r²SCAN stays 0.20 eV over where it began."], "note_on_the_runs": "A run of rough relaxations has up to four, with the time of all and the steps of the longest.", "run_times": ["rough r²SCAN relaxations of a search, in our DFT code, 15 runs (162 atoms): 50 to 321 s each on 8 vCPUs (AMD EPYC).", "relaxations with a learned potential, and not DFT, 2 runs (162 atoms): 5 to 7 s each on one shared H100.", "rough r²SCAN relaxations of a search, in our DFT code, 62 runs (162 atoms): 194 to 3,735 s each on 4 vCPUs (AMD EPYC, AMD EPYC 9755, Intel Xeon).", "r²SCAN relaxation and single point, in our DFT code, 6 runs (162 atoms): 132 to 469 s each on 8 vCPUs (AMD EPYC, AMD EPYC 9755).", "single points in HSE06, DD-PBE0, HISS, with the search for lower states, in our DFT code, 3 runs (162 atoms): 37 to 146 s each on one H100.", "HSE06 relaxation and single point, in our DFT code (162 atoms): 436 s on 16 vCPUs (AMD EPYC).", "single points in HSE06, DD-PBE0, HISS, with the search for lower states, in our DFT code, 2 runs (162 atoms): 35 to 44 s each on one H200.", "HSE06 relaxation and single point, in our DFT code, 2 runs (162 atoms): 21 to 24 s each on one H200.", "r²SCAN force constants by finite differences, in our DFT code, 3 runs (162 atoms): 204 to 268 s each on 8 vCPUs (AMD EPYC, AMD EPYC 9755).", "HSE06 relaxation and single point, in our DFT code, 2 runs (162 atoms): 22 to 67 s each on one H100.", "the molecule O₂ in each method, in our DFT code (2 atoms): 66 s on one H200.", "the molecule H₂ in each method, in our DFT code (2 atoms): 73 s on one H200.", "single point with r²SCAN, then GW, in our DFT code (162 atoms): 39 s on one H200.", "single point with r²SCAN, then the RPA, in our DFT code (162 atoms): 79 s on one H200.", "single point with r²SCAN, then the RPA, in our DFT code (162 atoms): 86 s on one H100.", "r²SCAN relaxation and single point, in our DFT code (162 atoms): 15 s on one H200.", "single points in r²SCAN, HSE06, DD-PBE0, HISS, with the search for lower states, in our DFT code (162 atoms): 116 s on one H200.", "single points in HSE06, with the search for lower states, in our DFT code (162 atoms): 35 s on one H200."]}